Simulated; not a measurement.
{"defect": "W in place of Hf", "place": "2.3 Å into the amorphous HfO₂ from interface 1, monolayer WS₂ under amorphous HfO₂", "stack": "amorphous HfO₂ on monolayer WS₂", "series": ["W on the Hf site of amorphous HfO₂ in a stack of amorphous HfO₂ on monolayer WS₂, by its depth at interface 1, monolayer WS₂ under amorphous HfO₂"], "model": "The clean cell has 198 atoms and is 12.7 × 11.0 Å in the plane. It repeats 6 Å of monolayer WS₂ and 13 Å of amorphous HfO₂, with no vacuum. The periodic stack alternates unstrained monolayer WS₂ with amorphous HfO₂, whose outermost O atoms are 11 Å apart, across van der Waals gaps. One S atom has a weak bond of 2.9 Å to an exposed Hf. The oxide's faces have 2.9 hydroxyl groups per nm². The oxide was melted and quenched alone, between flat walls, on the learned potential NEP89, and then annealed on the learned potential PET-MAD, while a restraint kept the film from polarising along the normal. This one was chosen from 8 that r²SCAN+rVV10 relaxed, by their energies, gaps, built-in fields and odd coordinations. It was made with Mo, of which W then replaced all. r²SCAN+rVV10 aged it by keeping whichever of 294 local disturbances lowered it without ordering the glass further, and relaxed its atoms and its period. It is one model of many possible local structures.", "method": "Plane-wave PAW DFT in our DFT code, with waves that fade out about a cutoff of 510 eV and end at 561, the one k-point (¼, ¼, ¼) and 0.01 eV of Gaussian smearing. The meta-GGA r²SCAN and the screened hybrid HSE06 each relaxed all the atoms, at a fixed lattice. In this stack r²SCAN has rVV10 and HSE06 has D3(BJ), and the others have no dispersion. In the model that corrects for periodic images, the sheet has its bulk crystal's permittivities over one layer's spacing, and a further 0.6 Å of vacuum, with smoothed edges, parts it from the insulator on each side. That width was fitted to the far atoms' potentials in 58 charged states of such stacks with glasses, and in five with h-BN. The learned potential PET-MAD, which knows no charge, relaxed 40 starts near this site and proposed 15 forms. Rough neutral single points, and then the relaxed states' orbitals, suggested which charges could be stable with the Fermi level between about -1.3 and 3.7 eV on HSE06's scale below. No charge past ±4 was tried, nor past ±2 in a cell that differs from the clean one only by an O atom or an added H. r²SCAN relaxed the likeliest forms, and some that were built by rule, with the charge +2, +1, 0 or −1. In each charge that it held, it also relaxed any new form among the lowest two that another learned potential found from those forms and 32 or more distortions. That search had two rounds, whose starts and forms are counted together, repeats included. The second had more and other distortions, and handed up to twice as many forms to r²SCAN. HSE06 relaxed the lowest of them and further starts, with the charge +2, +1, 0 or −1. Each charge's lowest state was then solved again, in every functional, with a free spin and a search for lower electronic states. A charge counts only if it stays at the defect. Its periodic images are removed by this study's own solution of Komsa and Pasquarello's model, with a Gaussian charge and a fitted dipole between layers of calculated permittivity, lined up at the far atoms. As a check, HSE06 relaxed each state again in a cell of twice the area, without that search. A layer's band edges are calculated apart, in the same functional on a k-mesh, and lined up by the potential at its inner atoms. They are the bulk material's, and lack a thin layer's confinement, though a monolayer's are those of the lone sheet. A crystal's have r²SCAN's shift from spin–orbit coupling, which nothing else has, and a glass's lie in the tails of its bands. No energy has vibrations or temperature.", "known_errors": "Against 10 measured levels of dangling bonds at Si and SiC under SiO₂, HSE06 was 0.58 eV off on average (28% of the gap). That failed our check, as it did no better between like cases than predicting no change. On Si its +1/0 levels were on average 0.31 eV too low (28%), and its 0/−1 levels 0.13 eV too high (12%). On SiC those of a C adatom over a second-layer C, which may not be the measured centre, were 2.01 eV too high (62%). Against 46 measured levels of main-group defects in bulk crystals, placed in the middle of such stacks' channels, HSE06 gave a value for 43, and was 0.13 eV off on average (7% of the gap). That missed our marks, but beat predicting no change between like cases. Against 24 measured levels of transition metals placed likewise, HSE06 was 0.18 eV off on average (13% of the gap). That passed our check. Against 9 measured levels in insulators, which are less surely assigned, HSE06 gave a value for 7, and was 0.54 eV off on average (8% of the insulator's calculated gap), mostly too low. That missed our marks, but beat predicting no change between like cases. Against 36 measured valence offsets at insulators, HSE06 was 0.73 eV off on average (36% of their size), mostly too low. That missed our marks, but beat predicting no change between like cases. HSE06's isotropic hyperfine couplings were a median of 22% from 9 measured ones. That missed our marks, but beat predicting no change between like cases. A 4×4 k-mesh moved r²SCAN's formation energies of seven defects by up to 0.03 eV (about 1%) in a stack on Si that is 12 Å wide, and a Si vacancy's by 0.18 eV (about 5%) in one of 11 Å. The search for forms had one round unless the method says two, and it can miss a lower one, above all in a glass. After one round, a harder search put some charge over 0.1 eV lower in r²SCAN in 18 of 70 random defects, by 0.55 eV on average (19% of those formation energies) and up to 1.3. After two, a third round did so in 8 of 50 others, by 0.47 eV on average (23% of those formation energies) and up to 1.0. A state with fewer than two unpaired electrons had our DFT code's light search for lower electronic states, and its standard one lowered none of 180 such states. In 139 defects, VASP's r²SCAN levels on the same structures differed by 0.02 eV on average (0.8% of the first layer's HSE06 gap).", "notes": ["In HSE06's charge +2 the atoms that have moved or rebonded reach nearly or right across the cell, so that form may need its own periodic images. ", "The defect may have further levels in its own layer's wider gap, since a charge whose orbital lies in the bands of monolayer WS₂ can't be kept on it here.", "At a level outside the gap of monolayer WS₂, one of the two charges would in time give its carrier to those bands. It stays at the defect here, since this thin cell's gap is wider or its own atoms hold it."], "conventions": "Edges, levels and orbitals count from each functional's own valence edge of monolayer WS₂, where that layer comes nearest to the defect. A formation energy has the Fermi level there, and exchanges atoms with bcc W and hcp Hf. A solid element has its r²SCAN structure, a dense k-mesh, and no spin unless it's Cr, Mn, Fe, Co or Ni. A hybrid's energy for a metal is a doubtful zero, as the program often warned there of an unstable state, and its search lowered Co and Ni by 0.1 to 0.3 eV an atom. Atoms keep their numbers in the clean stack. The near atoms' places count from the defect's centre, with z across the layers. Each is at its periodic image nearest that, so a bond may cross the cell's edge. An IAO charge is an atom's charge in our DFT code's intrinsic atomic orbitals. A distortion leaves out any shift of the whole sheet against the film.", "the_site_in_the_clean_stack_in_HSE06": {"atoms": [{"atom": "Hf69", "bonds_angstrom": ["O 1.962", "O 2.036", "O 2.125", "O 2.151", "O 2.156", "O 2.339"], "iao_charge": 1.56}]}, "band_edges_eV": {"HSE06": {"monolayer WS₂": {"valence": 0.0, "conduction": 2.07}, "amorphous HfO₂": {"valence": -1.27, "conduction": 4.28}}, "HISS": {"monolayer WS₂": {"valence": 0.0, "conduction": 2.15}, "amorphous HfO₂": {"valence": -1.73, "conduction": 4.63}}, "TASK": {"monolayer WS₂": {"valence": 0.0, "conduction": 1.78}, "amorphous HfO₂": {"valence": -0.73, "conduction": 4.59}}, "r²SCAN": {"monolayer WS₂": {"valence": 0.0, "conduction": 1.71}, "amorphous HfO₂": {"valence": -0.8, "conduction": 3.62}}}, "lowest held charges as the Fermi level rises through the gap of monolayer WS₂": {"HSE06": ["+2"], "HISS": ["+2"], "TASK": ["+2"], "r²SCAN": ["+2"]}, "charge_transition_levels": [{"charges": "+2/+1", "eV": {"HSE06": 2.41, "HISS": 2.33, "TASK": 2.79, "r²SCAN": 2.2}, "against monolayer WS₂": {"over the conduction edge": ["HSE06", "HISS", "TASK", "r²SCAN"]}, "in_HSE06": {"both_charges_can_be_the_lowest": true, "mass_weighted_distortion_angstrom_root_u": 33.2, "note": "The two charges differ in their bonds, so the distortion and any relaxation energy include that rebonding, which may have a barrier.", "from the edges of monolayer WS₂, eV": {"over_valence": 2.41, "under_conduction": -0.34}, "from the edges of amorphous HfO₂, eV": {"over_valence": 3.68, "under_conduction": 1.87}, "at the fixed atoms of charge +1": {"vertical_level_eV": 0.56, "relaxation_energy_eV": 1.85}}}, {"charges": "+1/0", "eV": {"HSE06": 2.67, "HISS": 2.87, "TASK": 2.59, "r²SCAN": 2.46}, "against monolayer WS₂": {"over the conduction edge": ["HSE06", "HISS", "TASK", "r²SCAN"]}, "in_HSE06": {"both_charges_can_be_the_lowest": true, "mass_weighted_distortion_angstrom_root_u": 15.6, "note": "The two charges differ in their bonds, so the distortion and any relaxation energy include that rebonding, which may have a barrier.", "from the edges of monolayer WS₂, eV": {"over_valence": 2.67, "under_conduction": -0.6}, "from the edges of amorphous HfO₂, eV": {"over_valence": 3.94, "under_conduction": 1.61}, "at the fixed atoms of charge 0": {"vertical_level_eV": 1.5, "relaxation_energy_eV": 1.17}, "eV in a cell of twice the area": 2.52}}], "U = E(q+1) + E(q−1) − 2E(q), in eV, by q": {"+1": {"HSE06": 0.26, "HISS": 0.53, "TASK": -0.21, "r²SCAN": 0.26}}, "charge_states": [{"charge": "+2", "formation_energy_eV": {"HSE06": 1.49, "HISS": 1.21, "r²SCAN": 1.74}, "in_HSE06": {"net_spin_moment_mu_B": 0, "atoms": [{"atom": "W199", "bonds_angstrom": {"O124": 1.776, "O190": 1.8, "O160": 1.859, "O129": 1.902, "O166": 2.141, "O95": 2.164}, "iao_charge": 2.01}, {"atom": "Hf50", "bonds_angstrom": {"O106": 2.044, "O118": 2.045, "O152": 2.047, "O179": 2.077, "O107": 2.109, "O134": 2.195, "O115": 2.733}, "iao_charge": 1.5, "iao_charge_in_the_clean_stack": 1.5}, {"atom": "O151", "bonds_angstrom": {"Hf85": 1.988, "Hf71": 2.057, "Hf65": 2.204}, "bond_angles_degrees": [98.9, 117.1, 143.7], "iao_charge": -0.72, "iao_charge_in_the_clean_stack": -0.74}, {"atom": "Hf53", "bonds_angstrom": {"O183": 1.919, "O110": 1.996, "O157": 2.051, "O120": 2.094, "O155": 2.254}, "iao_charge": 1.59, "iao_charge_in_the_clean_stack": 1.6}, {"atom": "O124", "bonds_angstrom": {"W199": 1.776, "Hf73": 2.152}, "bond_angles_degrees": [132.2], "iao_charge": -0.65, "iao_charge_in_the_clean_stack": -0.79}, {"atom": "Hf63", "bonds_angstrom": {"O178": 1.924, "O138": 1.938, "O141": 2.036, "O98": 2.121, "O116": 2.247, "O168": 2.687}, "iao_charge": 1.52, "iao_charge_in_the_clean_stack": 1.53}, {"atom": "O190", "bonds_angstrom": {"W199": 1.8, "Hf89": 2.138}, "bond_angles_degrees": [135.0], "iao_charge": -0.67, "iao_charge_in_the_clean_stack": -0.79}, {"atom": "Hf73", "bonds_angstrom": {"O105": 1.964, "O178": 1.969, "O170": 2.026, "O157": 2.101, "O124": 2.152}, "iao_charge": 1.58, "iao_charge_in_the_clean_stack": 1.51}], "new_bonds_angstrom": {"Hf52–O143": 2.05, "Hf58–O159": 2.25, "Hf63–O168": 2.69, "Hf75–O99": 2.26, "Hf75–O132": 2.31, "Hf77–O160": 2.24, "Hf93–O130": 2.17, "O95–W199": 2.16, "O124–W199": 1.78, "O129–W199": 1.9, "O160–W199": 1.86, "O166–W199": 2.14, "O190–W199": 1.8}, "broken_bonds_angstrom": {"Hf50–O151": 3.06, "Hf53–O124": 3.31, "Hf63–O190": 3.57, "Hf73–O141": 3.07, "Hf74–O143": 3.36, "Hf75–O95": 3.23, "Hf93–O180": 2.97}, "largest_move_of_a_host_atom_angstrom": {"within 5 Å": 0.97, "beyond": 0.76}, "included_correction_for_periodic_images_eV": 0.15, "near_atoms_angstrom": {"W199": [-0.03, 0.88, 0.2], "O190": [-0.92, -0.5, -0.52], "O124": [1.62, 0.6, -0.38], "O129": [0.22, 0.02, 1.88], "O166": [-1.94, 1.22, 1.11], "O160": [-0.54, 2.36, -0.8], "O178": [1.62, -2.05, -0.69], "O95": [0.49, 2.6, 1.41], "Hf89": [-2.68, -1.61, 0.01], "Hf73": [3.07, -0.94, 0.04], "O148": [-2.2, -1.44, 1.96], "Hf83": [-1.67, 0.37, 2.93], "O105": [2.82, -0.77, 1.99], "O98": [-1.31, -3.32, 0.27], "Hf63": [0.8, -3.54, 0.21], "Hf86": [1.23, -1.17, 3.27], "O127": [-3.64, -0.44, -1.19], "O116": [0.38, -3.04, 2.36], "Hf75": [-2.51, 3.03, 0.31], "O183": [2.51, 3.36, -0.62], "O157": [4.35, 0.68, 0.43], "O110": [3.31, 2.48, 2.06], "O141": [2.56, -3.72, 1.23], "Hf53": [4.1, 2.71, 0.24], "O170": [4.65, -2.2, 0.13], "O138": [1.02, -5.09, -0.92], "O118": [2.49, -2.63, 3.98], "O168": [0.82, 5.2, 1.69], "O120": [4.77, 4.48, 1.13], "O107": [1.04, -4.57, 4.94], "O106": [0.81, -2.06, 6.46], "O155": [6.19, 2.86, -0.59], "Hf50": [2.37, -3.26, 5.93], "Hf65": [-0.95, -5.02, 5.67], "Hf71": [1.87, 4.42, 6.05], "O115": [2.97, -0.88, 7.12], "O134": [4.52, -2.8, 5.96], "O179": [3.3, -5.12, 5.84], "O152": [2.52, -3.31, 7.97], "O151": [0.6, -5.42, 7.19], "Hf85": [1.05, -5.2, 9.11]}}, "higher_forms_without_the_electronic_search": {"r²SCAN": [{"eV_higher": 0.46, "net_spin_moment_mu_B": 0, "new_bonds_angstrom": {"Hf58–O159": 2.53, "O124–W199": 1.89, "O129–W199": 1.88, "O160–W199": 1.8, "O166–W199": 2.19, "O178–W199": 2.03, "O190–W199": 1.93}}, {"eV_higher": 0.55, "net_spin_moment_mu_B": 0, "new_bonds_angstrom": {"Hf58–O159": 2.46, "Hf63–O168": 2.72, "Hf93–O130": 2.76, "O124–W199": 1.85, "O129–W199": 1.82, "O160–W199": 1.77, "O178–W199": 2.01, "O190–W199": 1.91}}, {"eV_higher": 1.23, "net_spin_moment_mu_B": 0, "new_bonds_angstrom": {"O95–W199": 1.92, "O124–W199": 1.83, "O129–W199": 1.9, "O160–W199": 1.8, "O166–W199": 2.25, "O178–W199": 2.01}}, {"eV_higher": 1.4, "net_spin_moment_mu_B": 0, "new_bonds_angstrom": {"Hf58–O159": 2.38, "Hf63–O168": 2.67, "O129–W199": 1.85, "O160–W199": 1.77, "O166–W199": 1.98, "O178–W199": 1.93, "O190–W199": 1.8}, "broken_bonds_angstrom": {"Hf73–O141": 2.99}}]}}, {"charge": "+1", "formation_energy_eV": {"HSE06": 3.89, "HISS": 3.55, "r²SCAN": 3.94}, "in_HSE06": {"net_spin_moment_mu_B": 1, "atoms": [{"atom": "W199", "bonds_angstrom": {"O160": 1.789, "O190": 1.979, "O178": 2.0, "O129": 2.001, "O124": 2.03, "O166": 2.127}, "iao_charge": 1.82}, {"atom": "Hf53", "bonds_angstrom": {"O110": 1.962, "O183": 1.996, "O120": 2.116, "O157": 2.125, "O124": 2.135}, "iao_charge": 1.6, "iao_charge_in_the_clean_stack": 1.6}, {"atom": "O155", "bonds_angstrom": {"H191": 0.967, "Hf70": 2.288, "Hf59": 2.3}, "bond_angles_degrees": [100.1, 106.8, 117.2], "iao_charge": -0.85, "iao_charge_in_the_clean_stack": -0.85}, {"atom": "Hf83", "bonds_angstrom": {"O145": 1.947, "O153": 1.998, "O166": 2.012, "O148": 2.096, "O108": 2.107}, "iao_charge": 1.56, "iao_charge_in_the_clean_stack": 1.56}, {"atom": "O129", "bonds_angstrom": {"W199": 2.001, "Hf86": 2.009, "Hf73": 2.33, "Hf63": 2.512}, "bond_angles_degrees": [84.5, 85.6, 87.4, 99.0, 106.4, 166.8], "iao_charge": -0.78, "iao_charge_in_the_clean_stack": -0.77}], "new_bonds_angstrom": {"Hf52–O143": 2.51, "Hf58–O159": 2.41, "Hf63–O129": 2.51, "Hf73–O129": 2.33, "Hf93–O130": 2.64, "O124–W199": 2.03, "O129–W199": 2.0, "O160–W199": 1.79, "O166–W199": 2.13, "O178–W199": 2.0, "O190–W199": 1.98}, "broken_bonds_angstrom": {"Hf53–O155": 2.92, "Hf83–O129": 3.18}, "largest_move_of_a_host_atom_angstrom": {"within 5 Å": 1.05, "beyond": 0.32}, "hirshfeld_spins": {"W199": 0.78}, "hyperfine_couplings_MHz": [{"atom": "W199", "isotope": "W-183", "isotropic": 10.6, "principal_values": [-40.7, 15.2, 57.2]}, {"atom": "O190", "isotope": "O-17", "isotropic": -5.3, "principal_values": [-20.0, 1.8, 2.3]}, {"atom": "O124", "isotope": "O-17", "isotropic": -4.0, "principal_values": [-15.6, 1.2, 2.4]}, {"atom": "O129", "isotope": "O-17", "isotropic": -5.6, "principal_values": [-11.2, -3.2, -2.5]}], "localised_orbitals": [{"eV": 0.83, "spin": "up", "filling": 1.0, "share_on_the_near_atoms": 0.95, "largest_shares": {"W199": 0.58}}], "included_correction_for_periodic_images_eV": 0.02, "near_atoms_angstrom": {"W199": [0.36, 0.1, -0.28], "O190": [-0.87, -1.44, -0.41], "O166": [-1.16, 0.79, 1.02], "O129": [0.95, -0.73, 1.44], "O160": [-0.23, 1.49, -1.24], "O178": [1.54, -1.42, -0.84], "O124": [2.23, 0.88, -0.16], "Hf75": [-1.48, 2.59, 0.08], "Hf63": [0.5, -2.93, 0.32], "Hf73": [3.07, -0.94, 0.5], "O95": [0.35, 3.08, 1.1], "Hf83": [-1.7, 0.26, 2.89], "O148": [-2.3, -1.53, 1.97], "Hf89": [-2.86, -1.98, 0.04], "O127": [-3.48, -0.53, -1.06], "Hf86": [1.41, -1.16, 3.35], "O145": [-0.54, -0.83, 4.0], "O105": [3.29, -0.79, 2.48], "O108": [-1.01, 2.1, 3.63], "Hf53": [3.68, 2.39, 0.29], "O110": [3.08, 2.35, 2.15], "O183": [2.54, 3.69, -0.71], "O157": [4.61, 0.54, 0.78], "Hf70": [-4.64, 1.03, -0.82], "O153": [-3.47, 0.57, 3.77], "O120": [4.72, 4.04, 1.1], "O155": [-6.21, 2.67, -0.55], "H191": [-6.16, 3.23, -1.33], "Hf59": [-5.84, 4.22, 1.11]}}, "change of HSE06's formation energy in a cell of twice the area, eV": 0.03, "higher_forms_without_the_electronic_search": {"HSE06": [{"eV_higher": 0.03, "net_spin_moment_mu_B": 1, "new_bonds_angstrom": {"Hf52–O143": 2.53, "Hf53–O178": 2.18, "Hf58–O159": 2.41, "Hf63–O124": 2.48, "Hf63–O129": 2.17, "Hf73–O129": 2.09, "Hf86–O124": 2.01, "Hf93–O130": 2.72, "O124–W199": 2.0, "O129–W199": 2.01, "O160–W199": 1.79, "O166–W199": 2.13, "O178–W199": 2.01, "O190–W199": 1.99}, "broken_bonds_angstrom": {"Hf53–O124": 4.36, "Hf53–O155": 2.87, "Hf63–O178": 4.19, "Hf83–O129": 5.22, "Hf86–O129": 4.21}}], "r²SCAN": [{"eV_higher": 0.07, "net_spin_moment_mu_B": 1, "new_bonds_angstrom": {"O95–W199": 2.11, "O124–W199": 1.92, "O129–W199": 1.91, "O160–W199": 1.8, "O166–W199": 2.36, "O178–W199": 2.03}}, {"eV_higher": 0.13, "net_spin_moment_mu_B": 1, "new_bonds_angstrom": {"Hf58–O159": 2.46, "O129–W199": 1.88, "O160–W199": 1.78, "O166–W199": 2.07, "O178–W199": 2.0, "O190–W199": 1.89}, "broken_bonds_angstrom": {"Hf73–O141": 3.02}}]}}, {"charge": "0", "formation_energy_eV": {"HSE06": 6.56, "HISS": 6.41, "r²SCAN": 6.4}, "in_HSE06": {"net_spin_moment_mu_B": 0, "atoms": [{"atom": "W199", "bonds_angstrom": {"O160": 1.796, "O129": 1.876, "O190": 1.95, "O178": 2.068, "O166": 2.202}, "iao_charge": 1.48}, {"atom": "Hf73", "bonds_angstrom": {"O124": 1.94, "O178": 2.015, "O105": 2.044, "O170": 2.079, "O157": 2.175}, "iao_charge": 1.49, "iao_charge_in_the_clean_stack": 1.51}, {"atom": "O141", "bonds_angstrom": {"Hf79": 2.082, "Hf58": 2.102, "Hf63": 2.121}, "bond_angles_degrees": [101.1, 104.8, 145.8], "iao_charge": -0.8, "iao_charge_in_the_clean_stack": -0.82}], "new_bonds_angstrom": {"Hf52–O143": 2.51, "Hf58–O159": 2.43, "O129–W199": 1.88, "O160–W199": 1.8, "O166–W199": 2.2, "O178–W199": 2.07, "O190–W199": 1.95}, "broken_bonds_angstrom": {"Hf73–O141": 3.17}, "largest_move_of_a_host_atom_angstrom": {"within 5 Å": 1.17, "beyond": 0.28}, "localised_orbitals": [{"eV": 1.73, "spin": "down", "filling": 1.0, "share_on_the_near_atoms": 0.96, "largest_shares": {"W199": 0.6}}, {"eV": 1.75, "spin": "up", "filling": 1.0, "share_on_the_near_atoms": 0.96, "largest_shares": {"W199": 0.6}}], "included_correction_for_periodic_images_eV": 0.0, "near_atoms_angstrom": {"W199": [0.0, 0.0, 0.0], "O160": [-0.26, 1.38, -1.12], "O129": [0.26, -0.14, 1.85], "O190": [-0.89, -1.66, -0.49], "O178": [1.44, -1.4, -0.48], "O166": [-1.79, 0.85, 0.97], "Hf75": [-1.6, 2.58, 0.02], "O95": [0.27, 2.95, 1.09], "Hf63": [0.55, -3.14, 0.26], "Hf73": [3.16, -0.55, 0.11], "Hf83": [-1.69, 0.23, 2.87], "O148": [-2.3, -1.59, 1.94], "Hf89": [-2.89, -2.01, 0.04], "O124": [3.22, 1.06, -0.98], "O105": [2.89, -0.49, 2.13], "O127": [-3.51, -0.57, -1.08], "Hf86": [1.31, -1.1, 3.33], "O141": [2.44, -3.45, 1.16], "O157": [4.82, 0.6, 0.92], "O170": [4.62, -2.03, 0.09], "Hf58": [1.88, -4.42, 2.94], "Hf79": [4.42, -4.0, 0.86]}}, "change of HSE06's formation energy in a cell of twice the area, eV": -0.12, "higher_forms_without_the_electronic_search": {"HSE06": [{"eV_higher": 0.18, "net_spin_moment_mu_B": 0, "new_bonds_angstrom": {"O95–W199": 2.22, "O124–W199": 2.0, "O129–W199": 1.93, "O160–W199": 1.81, "O166–W199": 2.5, "O178–W199": 2.08}}], "r²SCAN": [{"eV_higher": 0.1, "net_spin_moment_mu_B": 0, "new_bonds_angstrom": {"O124–W199": 1.97, "O129–W199": 1.92, "O160–W199": 1.77, "O178–W199": 1.97, "O190–W199": 2.01}}]}}], "to_add_to_HSE06's_formation_energies_eV": {"with W from monolayer WS₂ that is in equilibrium with the element S": 2.72, "with Hf from amorphous HfO₂ that is in equilibrium with the element O": -10.51}, "charges_tried_and_not_held": {"HSE06": {"−1": "an electron lay in the stack's own empty states, wholly or in part"}, "r²SCAN": {"−1": "an electron lay in the stack's own empty states, wholly or in part"}}, "agreement_of_the_functionals": {"formation_energies_of_one_sign": "3 of 3"}, "run_times": ["r²SCAN relaxation in our DFT code (198 atoms): 143 s on 16 vCPUs (AMD EPYC).", "search of the defect's forms with the learned potential PET-MAD, 2 runs (198 atoms): 121 to 204 s each on 16 vCPUs (AMD EPYC, Intel Xeon).", "r²SCAN single point with a search for lower states in our DFT code (198 atoms): 217 s on 16 vCPUs (AMD EPYC).", "r²SCAN rough single points on the proposed forms in our DFT code, 4 runs (198 atoms): 167 to 251 s each on 16 vCPUs (AMD EPYC 9755, Intel Xeon 6975P-C).", "r²SCAN relaxation in our DFT code, 29 runs (198 atoms): 14 to 45 s each on one H100.", "relaxations with a learned potential, and not DFT, 6 runs (198 atoms): 10 to 19 s each on one shared H100.", "r²SCAN single point with a search for lower states in our DFT code, 3 runs (198 atoms): 16 to 63 s each on one H100.", "HSE06 relaxation in our DFT code (198 atoms): 1,190 s on 16 vCPUs (AMD EPYC).", "HSE06 single point with a search for lower states in our DFT code (198 atoms): 57 s on one H200.", "HSE06 relaxation in our DFT code, 9 runs (198 to 396 atoms): 24 to 223 s each on one H100.", "HSE06 single point with a search for lower states in our DFT code, 5 runs (198 atoms): 51 to 138 s each on one H100.", "HISS single point with a search for lower states in our DFT code, 4 runs (198 atoms): 76 to 136 s each on one H100.", "TASK single point with a search for lower states in our DFT code, 3 runs (198 atoms): 21 to 151 s each on one H100.", "TASK single point with a search for lower states in our DFT code (198 atoms): 602 s on 16 vCPUs (AMD EPYC).", "HSE06 relaxation in our DFT code (396 atoms): 54 s on one H200."]}